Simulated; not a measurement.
{"material": "Sm on CdS(000-1)", "family": "semiconductors under one contact", "design": {"semiconductor": "CdS", "face": "(000-1)", "contact": "Sm"}, "name": "Sm on CdS(000-1)", "semiconductor": "CdS", "semiconductor_face": "(000-1)", "contact": "Sm", "contact_structure": "double hcp", "contact_space_group": "P6_3/mmc", "spin": "none, so any magnetic order is left out", "terminating_element": null, "segregated_element": null, "method": "Periodic cells of alternating semiconductor and contact, each with two interfaces and its own orientation of the contact, which takes the strain. The learned potential PET-MAD chose each cell's endings and arrangement. Our DFT code then relaxed all but the semiconductor's middle in r²SCAN (PAW, 480 eV). A barrier joins r²SCAN's Fermi level to the bulk's HSE06 band edges through the electrostatic potential in that middle, with spin–orbit coupling in the valence edge. It is the named face's, and the interface energy is the mean of that face's and the opposite one's. The interface energy is against the bulk semiconductor and the strained contact, whose strain energy is the learned potential's, at the chemical potentials given, which are in the middle of any range that is left free, and against the pure element for any added atoms. That with no reservoir has each cell at the potentials that favour it least, of those that the two crystals allow. A relaxation has settled once its forces are under 0.12 eV/Å and the next step promises under 0.03 eV, or once they are under 0.35 eV/Å and two steps have gained under 0.03 eV.", "check_against_measurements": {"summary": "The calculated electron barriers were compared with 84 published values, for cleanly laid metals and a few silicides on 16 semiconductors, and their difference between two semiconductors under one contact was 0.42 eV off (root mean square), or 0.38 eV without two partly finished cases. Diamond, SiC, GaN and ZnO were then set aside, as their barriers had been 0.6 to 1.2 eV off in separate checks of changing the contact, and on the other eleven it was 0.30 eV off, against 0.58 eV for predicting none, with barriers that were 0.16 eV too low on average, and nearly 0.4 eV on ZnS, ZnTe and CdTe. The difference between two contacts on one III–V crystal was worse than predicting none, and so was that between two nitrides or other such compounds on Si or Ge. On Ge, counting a later comparison, six of the seven contacts that were calculated under 0.35 eV measure 0.49 to 0.60. The ordered alloys, InAs, GaSb, AlSb, AlP, BP, BAs, BeTe, CdSe, the polar faces of CdS, compound contacts on any of these but Si and Ge, hole barriers, interface energies and the effect of changing the face are unchecked.", "properties": {"electron barrier": {"bar": "missed, with an error in a change of 0.42 eV, against a bar of 0.40 and 1.50 for predicting no change, once two partly finished cases are counted", "least_change_taken_as_resolved": "0.45 eV"}}, "failed": {"a barrier's change between two contacts on one III–V crystal": "an error in a change of 0.22 eV, against a bar of 0.40 and 0.17 for predicting no change", "a barrier's change between two nitrides or other such compounds on Si or Ge": "an error in a change of 0.36 eV, against a bar of 0.40 and 0.26 for predicting no change"}}, "known_limit": "Where our DFT code holds a lanthanide's 4f shell in the core, it uses pslibrary's PAW files with an added f projector. That projector was set by agreement with VASP, so a repeat in VASP isn't wholly independent.", "notes": ["on this polar face the barrier is rough, as the potential's slope in the semiconductor's middle is followed in a straight line to the face", "the 4f electrons of Sm are held in the core, as for a trivalent atom", "every interface is clean and at 0 K; the search lets the outer 3 to 4 Å of each crystal mix, which for a reactive metal can take up most or all of the contact, as that may be only 11 Å thick", "the search is short and can miss the lowest arrangement, and the barriers have no image lowering or band bending", "the k-mesh is shifted to leave out the zone's centre, so states at a band's very edge aren't sampled; a negative barrier means that the Fermi level lies in the band, and its size is rough", "VASP supplied the band edges' small steps from the k-mesh to the true extrema, and the spin–orbit shift", "the learned potential was given Y in place of Sm", "the search could add or remove outer atoms, so the element that meets the contact needn't be the one that usually ends this face"], "caution": "Some of these results are doubtful; see the notes after them.", "electron_barrier_eV": -0.29, "hole_barrier_eV": 2.46, "hse06_band_gap_eV": 2.16, "interface_energy_J_per_m2": -3.73, "interface_energy_with_no_reservoir_J_per_m2": -3.01, "values_are": "means over the cells", "cells_without_a_result": 0, "barrier_standard_error_eV": 0.14, "barrier_standard_error_is": "from the 0.14 eV by which such a contact's cells usually scatter", "chemical_potentials_against_the_elements_eV": {"Cd": -0.81, "S": -0.81, "Sm": 0.0}, "cells": [{"contact_face": "(0001)", "contact_strains_percent": [-1.1, -1.1], "area_angstrom2": 45.2, "formula": "Cd20S25Sm27", "electron_barrier_eV": -0.29, "hole_barrier_eV": 2.46, "interface_energy_J_per_m2": -3.73, "rough_electron_barrier_at_the_opposite_face_eV": 0.53, "depth_of_the_deepest_atom_whose_bonding_differs_from_the_bulks_angstrom": 6.8, "k_mesh": [4, 4, 1], "largest_force_eV_per_angstrom": 0.098, "relaxation_settled": true, "thickest_mixed_layer_angstrom": 4.0, "contact_atoms": 27, "contact_atoms_over_3.6_angstrom_from_the_semiconductors": 13, "structure_from_the_learned_potential": {"lattice_angstrom": [[6.256, 3.612, 0.0], [-6.256, 3.612, 0.0], [-3.984, -1.285, 43.82]], "species": ["Sm", "Sm", "Sm", "Sm", "S", "S", "S", "S", "Sm", "Sm", "Sm", "Cd", "S", "S", "S", "Cd", "Cd", "Cd", "Cd", "Cd", "S", "S", "S", "Cd", "Cd", "Cd", "S", "S", "S", "Cd", "Cd", "Cd", "S", "S", "S", "Cd", "Cd", "Cd", "S", "S", "S", "Cd", "Cd", "Cd", "S", "S", "S", "Sm", "Cd", "Cd", "S", "Sm", "Sm", "Sm", "S", "S", "Sm", "Sm", "Sm", "Sm", "Sm", "Sm", "Sm", "Sm", "Sm", "Sm", "Sm", "Sm", "Sm", "Sm", "Sm", "Sm"], "cartesian_positions_angstrom": [[-0.661, 4.911, -15.115], [-3.765, 3.114, -15.104], [2.492, 3.093, -15.098], [-0.637, 1.299, -15.088], [4.56, 3.078, -13.322], [-1.698, 3.131, -13.326], [1.429, 4.914, -13.327], [1.472, 1.294, -13.303], [0.416, 3.085, -11.59], [3.52, 4.911, -11.57], [0.415, 6.73, -11.57], [-1.954, 4.914, -10.314], [-0.632, 1.303, -9.987], [-3.801, 3.073, -9.889], [2.444, 3.141, -9.897], [0.174, 4.804, -8.318], [3.564, 4.94, -8.097], [-4.17, 4.816, -5.5], [-2.085, 1.204, -5.5], [0.0, 4.816, -5.5], [-2.085, 3.612, -4.666], [0.0, 0.0, -4.666], [2.085, 3.612, -4.666], [-2.085, 3.612, -2.112], [0.0, 0.0, -2.112], [2.085, 3.612, -2.112], [-4.17, 4.816, -1.277], [-2.085, 1.204, -1.277], [0.0, 4.816, -1.277], [-4.17, 4.816, 1.277], [-2.085, 1.204, 1.277], [0.0, 4.816, 1.277], [-2.085, 3.612, 2.112], [0.0, 0.0, 2.112], [2.085, 3.612, 2.112], [-2.085, 3.612, 4.666], [0.0, 0.0, 4.666], [2.085, 3.612, 4.666], [-4.17, 4.816, 5.5], [-2.085, 1.204, 5.5], [0.0, 4.816, 5.5], [0.014, 4.688, 8.004], [4.058, 4.83, 8.019], [-4.136, 4.884, 8.049], [-0.026, 7.193, 8.725], [2.076, 3.622, 9.021], [-2.114, 3.608, 8.922], [-0.17, 6.633, 11.249], [2.725, 4.405, 11.54], [-2.058, 3.821, 11.502], [1.424, 1.18, 12.344], [3.563, 2.171, 13.837], [-0.498, 2.469, 13.788], [-4.277, 2.548, 13.988], [5.755, 3.554, 15.034], [1.594, 3.633, 15.134], [3.714, 3.884, 16.904], [0.796, 1.634, 16.902], [0.329, 5.3, 16.946], [-2.563, 3.604, 16.998], [-3.674, 1.851, 19.859], [-0.467, 0.008, 19.878], [-0.46, 3.527, 19.859], [2.73, 1.863, 19.848], [-4.632, 3.635, 22.846], [-1.514, 1.809, 22.849], [-1.492, 5.421, 22.848], [1.625, 3.621, 22.842], [-2.548, 3.627, 25.79], [0.578, 1.822, 25.764], [0.578, 5.432, 25.764], [3.707, 3.628, 25.768]]}, "structure_relaxed_in_r2scan": {"lattice_angstrom": [[6.256, 3.612, 0.0], [-6.256, 3.612, 0.0], [-3.933, -1.296, 44.13]], "species": ["Sm", "Sm", "Sm", "Sm", "S", "S", "S", "S", "Sm", "Sm", "Sm", "Cd", "S", "S", "S", "Cd", "Cd", "Cd", "Cd", "Cd", "S", "S", "S", "Cd", "Cd", "Cd", "S", "S", "S", "Cd", "Cd", "Cd", "S", "S", "S", "Cd", "Cd", "Cd", "S", "S", "S", "Cd", "Cd", "Cd", "S", "S", "S", "Sm", "Cd", "Cd", "S", "Sm", "Sm", "Sm", "S", "S", "Sm", "Sm", "Sm", "Sm", "Sm", "Sm", "Sm", "Sm", "Sm", "Sm", "Sm", "Sm", "Sm", "Sm", "Sm", "Sm"], "cartesian_positions_angstrom": [[-0.68, 4.916, -15.23], [-3.77, 3.116, -15.202], [2.468, 3.101, -15.216], [-0.653, 1.298, -15.17], [4.537, 3.065, -13.366], [-1.717, 3.15, -13.363], [1.427, 4.916, -13.398], [1.5, 1.3, -13.338], [0.401, 3.085, -11.618], [3.504, 4.914, -11.568], [0.399, 6.74, -11.606], [-2.002, 4.917, -10.127], [-0.635, 1.305, -9.897], [-3.842, 3.079, -9.765], [2.404, 3.149, -9.769], [0.322, 4.834, -8.297], [3.636, 4.932, -8.107], [-4.17, 4.816, -5.5], [-2.085, 1.204, -5.5], [0.0, 4.816, -5.5], [-2.085, 3.612, -4.666], [0.0, 0.0, -4.666], [2.085, 3.612, -4.666], [-2.085, 3.612, -2.112], [0.0, 0.0, -2.112], [2.085, 3.612, -2.112], [-4.17, 4.816, -1.277], [-2.085, 1.204, -1.277], [0.0, 4.816, -1.277], [-4.17, 4.816, 1.277], [-2.085, 1.204, 1.277], [0.0, 4.816, 1.277], [-2.085, 3.612, 2.112], [0.0, 0.0, 2.112], [2.085, 3.612, 2.112], [-2.085, 3.612, 4.666], [0.0, 0.0, 4.666], [2.085, 3.612, 4.666], [-4.17, 4.816, 5.5], [-2.085, 1.204, 5.5], [0.0, 4.816, 5.5], [0.053, 4.744, 7.988], [4.08, 4.884, 8.023], [-4.098, 4.953, 8.049], [0.008, 7.248, 8.656], [2.1, 3.686, 9.048], [-2.074, 3.674, 8.922], [-0.1, 6.534, 11.208], [2.976, 4.342, 11.568], [-2.145, 3.718, 11.52], [1.419, 1.192, 12.295], [3.592, 2.162, 13.899], [-0.536, 2.413, 13.905], [-4.247, 2.542, 14.022], [5.818, 3.489, 15.09], [1.621, 3.635, 15.169], [3.773, 4.01, 16.961], [0.947, 1.56, 17.015], [0.278, 5.215, 17.061], [-2.484, 3.576, 17.1], [-3.703, 1.834, 20.016], [-0.423, -0.016, 20.024], [-0.405, 3.408, 20.021], [2.86, 1.902, 19.974], [-4.719, 3.68, 22.909], [-1.656, 1.765, 22.952], [-1.524, 5.385, 22.932], [1.545, 3.6, 22.948], [-2.711, 3.613, 25.882], [0.388, 1.827, 25.878], [0.449, 5.438, 25.88], [3.547, 3.582, 25.888]]}}], "notes_on_the_results": {"notes": ["in cell 1 the two interfaces together are rich in the semiconductor's anions, as the search could choose among a face's endings and add atoms; a real contact with fewer to draw on could have another barrier", "at electron barriers under 0.18 eV the Fermi level is inside r²SCAN's own conduction band, whose electrons may hold the barrier up", "in its cell the two crystals have mixed, so the interface isn't abrupt: the barrier there is that of the mixed layer found, and not of the contact's own crystal and face, and the interface energy includes the heat of that reaction, as far as this thin cell and short search let it go", "the search could add or remove atoms at the chemical potentials given, as if from a reservoir, and the interface energy includes what that gained; had the two crystals been their only source, with pure elements left over, the same cells would give −3.01 J/m², or less if those elements reacted in turn", "the calculated gap is 0.2 to 0.4 eV narrower than the measured one"]}, "run_times": ["structure search with the learned potential PET-MAD, 2 runs (72 to 170 atoms): 266 to 856 s each on 16 vCPUs (AMD EPYC, Intel Xeon).", "r²SCAN relaxation in our DFT code (72 atoms): 78 s on 16 vCPUs (AMD EPYC).", "r²SCAN single point in our DFT code (72 atoms): 200 s on 16 vCPUs (AMD EPYC)."]}